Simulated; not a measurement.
{"formula": "LiLaSe2", "space_group": "R-3m", "property": "band gap", "method": {"name": "HSE06, without phonons or spin–orbit coupling, but for the values that name the coupling", "program": "dft", "known_error": "In our tests on 150 semiconductors to which it gave 1 to 4 eV, HSE06 missed the measured gap by 0.3 eV on average, and was up to about 1 eV too narrow in ionic ones."}, "notes": ["HSE06's band edges were sought on its k-mesh, at points where the ground state's bands lie at or near their edges, and where its own levels pointed to a narrower gap. So a place that symmetry doesn't fix is usually taken from those bands, and is only rough.", "In our tests on 16 gaps under 4 eV, HSE06 with the coupling was 0.2 eV narrower than measured on average, and it can be 1 eV narrower in an ionic crystal.", "Coordinates of k are in the reciprocal axes of the conventional cell."], "caution": "The crystal's structure or ground state is in some doubt; see the notes after the results.", "values": {"band_gap_eV": 2.39, "gap_type": "indirect", "valence_top_at": "Γ", "conduction_bottom_at": "zone-boundary point k = (0, 0.5, 1)", "least_direct_gap_eV": 3.21, "least_direct_gap_at": "near k = (0.05, 0.48, 1)", "band_gap_with_spin_orbit_eV": 2.33}, "structure": {"cell": {"a": 4.285, "c": 19.367}, "sites": [["Li", "3a", 0, 0, 0], ["La", "3b", 0, 0, 0.5], ["Se", "6c", 0, 0, 0.2539]], "relaxed_in": "r²SCAN+rVV10", "starting_structure": "a calculated one, made by putting other elements into a structure from the Materials Project or the Crystallography Open Database and relaxing it with the learned potential PET-OMat"}, "ground_state": {"method": "r²SCAN+rVV10", "program": "dft", "energy_above_hull_meV_per_atom": 42, "band_gap_eV": 2.07, "magnetic_order": "none"}, "notes_on_the_results": {"notes": ["The gap with spin–orbit coupling is HSE06's, less the 0.06 eV that the coupling takes from the gap in r²SCAN on this structure.", "The remaining notes are on the crystal's structure and ground state.", "Learned potentials relaxed some other structures of this formula and put them higher, and DFT didn't calculate them, so one may still be lower."]}, "run_times": {"this_property": ["HSE06 single point with band energies (4 atoms, 108 k-points, bands at 4 k-points): 9 s on 16 vCPUs (Intel Xeon).", "r²SCAN single point, 2 runs (4 atoms): 6 s (108 k-points) and 6 s (392 k-points) on 4 vCPUs (Intel Xeon).", "r²SCAN single point with band energies, 3 runs (4 atoms, 108 k-points): from 5 s (bands at 15 k-points) to 8 s (bands at 68 k-points) on 4 vCPUs (Intel Xeon), summing to 19 s.", "r²SCAN+SOC single point with band energies (4 atoms, 108 k-points, with a search for the band edges over many further k-points): 8 s on 16 vCPUs (Intel Xeon).", "Together these used 6.6 vCPU-minutes.", "Of these, the runs added for a study of the band edges with spin–orbit coupling (methods run: r²SCAN, r²SCAN+SOC) used 4.2 vCPU-minutes.", "A calculation may also rest on runs that weren't added for it."]}}